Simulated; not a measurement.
{"formula": "TiIrZnGa", "space_group": "F-43m", "property": "lattice thermal conductivity", "of": {"temperature_K": 300}, "method": {"name": "harmonic phonons by finite displacements in r²SCAN", "program": "Our DFT code for the forces and phonopy 4.13 for the interpolation, with our own scripts for the force constants and sums", "known_error": "In our tests of r²SCAN, 11 of 136 crystals with a measured structure had an imaginary mode, and in 7 crystals whose lowest mode was at 20i to 73i cm⁻¹, VASP's lay within 9 cm⁻¹ of it."}, "notes": ["Wavevectors q are in the reciprocal axes of the conventional cell.", "The values leave out spin–orbit coupling.", "The remaining notes are on the crystal's structure and ground state.", "In an intermetallic compound, boride, carbide or silicide of a transition metal, the gap in r²SCAN can be too wide as well as too narrow."], "values": {"conductivity_W_per_m_K": null}, "structure": {"cell": {"a": 6.123}, "sites": [["Ti", "4a", 0, 0, 0], ["Ir", "4c", 0.25, 0.25, 0.25], ["Zn", "4d", 0.75, 0.75, 0.75], ["Ga", "4b", 0.5, 0.5, 0.5]], "relaxed_in": "r²SCAN", "starting_structure": "a calculated one from the Alexandria database"}, "ground_state": {"method": "r²SCAN", "program": "our DFT code", "energy_above_hull_meV_per_atom": 88, "magnetic_order": "none"}, "notes_on_the_results": {"notes": ["No conductivity was calculated, since the Boltzmann equation needs every phonon to be real.", "There are imaginary modes at 1 of the 7 wavevectors that were calculated. The lowest calculated mode is 13i cm⁻¹ at q = (1/3, 1/3, 0). It has 51% of its kinetic energy on Ir, 21% on Zn, 18% on Ga and 10% on Ti, and moves the atoms mostly across the wavevector. So the crystal would probably distort at 0 K, unless zero-point motion prevents it. Heat can make such a structure stable, which harmonic phonons can't show."]}, "run_times": {"this_property": ["Our DFT code, r²SCAN single point, 6 runs (4 atoms): from 7 s (1,024 k-points) to 27 s (960 k-points) on 4 vCPUs (AMD EPYC), summing to 2.1 min.", "Our DFT code, r²SCAN single point, 18 runs: from 14 s (8 atoms, 512 k-points) to 59 s (24 atoms, 160 k-points) on 16 vCPUs, summing to 9.3 min.", "Our DFT code, r²SCAN DFPT permittivity and Born charges with their ground state (4 atoms, 9×9×9 k-mesh, further k-points of its own for the field's response): 24 s on 4 vCPUs (AMD EPYC).", "phonopy, phonon spectrum and thermal properties from given force constants (4 atoms): 2 s on 4 vCPUs (AMD EPYC).", "phonopy, phonon density of states from given force constants (4 atoms): 2 s on 4 vCPUs (AMD EPYC).", "Together these used 2.6 vCPU-hours."]}}